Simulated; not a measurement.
{"formula": "Sr3Fe3SbSi2O14", "space_group": "P321", "property": "electronic permittivity and Born charges", "method": {"name": "HSE06 perturbation theory, with the ions held, on the structure from r²SCAN+U (U = 2.5 eV on Fe), in its magnetic order and averaged over that order's domains", "program": "dft", "known_error": "In our tests of HSE06 on 15 magnetic insulators, beside four in which it gave no value or didn't finish, the electronic permittivity was typically 6% from the measured one, and no crystal's mean error was much over 10%, except in two compounds of Eu, whose values were 20 and 51% too high."}, "notes": ["The indices and the reflectance, at normal incidence, hold well below the gap and above the vibrations, and the polarisability is by Clausius and Mossotti's relation. A single permittivity is a mean over directions, and the single index and the reflectance follow from the mean electronic permittivity. The principal indices are listed lowest first, and the birefringence is their spread.", "Tensors have x along a and y in the plane of a and b, and a Born tensor is that of the atom at its site's listed position, with a row for each direction of the field. An element's sites are numbered in the structure's order.", "The structure's stability wasn't tested in HSE06.", "The values leave out spin–orbit coupling.", "The remaining notes are on the crystal's structure and ground state.", "In our tests on oxides, the gap in r²SCAN with a U missed measured ones by 0.5 eV on average, and was about as often too wide as too narrow.", "r²SCAN+U can choose the wrong magnetic order, or give one to a crystal that really has none."], "caution": "The crystal's structure or ground state is in some doubt; see the notes after the results.", "values": {"electronic_permittivity": 3.33, "refractive_index": 1.82, "principal_refractive_indices": [1.81, 1.81, 1.853], "birefringence": 0.043, "reflectance_below_the_gap": 0.085, "electronic_polarisability_Å3_per_formula_unit": 32.4, "electronic_permittivity_tensor": [[3.27, 0, 0], [0, 3.27, 0], [0, 0, 3.43]], "born_charges_e": [{"site": "Sr", "mean": 2.59, "tensor": [[2.84, 0, 0], [0, 2.37, 0.04], [0, -0.09, 2.57]]}, {"site": "Fe", "mean": 3.08, "tensor": [[3.22, 0, 0], [0, 2.83, 0.2], [0, -0.47, 3.19]]}, {"site": "Sb", "mean": 4.74, "tensor": [[3.99, 0, 0], [0, 3.99, 0], [0, 0, 6.25]]}, {"site": "Si", "mean": 3.31, "tensor": [[3.61, 0.13, 0], [-0.13, 3.61, 0], [0, 0, 2.7]]}, {"site": "O1", "mean": -1.84, "tensor": [[-1.71, 0, 0], [0, -1.71, 0], [0, 0, -2.11]]}, {"site": "O2", "mean": -2.07, "tensor": [[-1.76, -0.15, 0.62], [-0.05, -1.86, 0.42], [0.66, 0.41, -2.59]]}, {"site": "O3", "mean": -2.04, "tensor": [[-3.03, 0.34, 0.05], [0.43, -1.57, -0.15], [0.02, -0.15, -1.53]]}]}, "structure": {"cell": {"a": 8.329, "c": 5.166}, "sites": [["Sr", "3e", 0.4324, 0, 0], ["Fe", "3f", 0.7515, 0, 0.5], ["Sb", "1a", 0, 0, 0], ["Si", "2d", "1/3", "2/3", 0.4628], ["O", "2d", "1/3", "2/3", 0.7726], ["O", "6g", 0.0888, 0.2201, 0.7731], ["O", "6g", 0.168, 0.6932, 0.3315]], "relaxed_in": "r²SCAN+U (U = 2.5 eV on Fe)", "starting_structure": "a calculated one from the Materials Cloud three-dimensional crystals database, as copied in the data set Massive Atomic Diversity"}, "ground_state": {"method": "r²SCAN+U", "program": "dft", "energy_above_hull_meV_per_atom": 0, "magnetic_order": "ferrimagnetic", "kind_of_order_is_decided_in_this_method": false}, "notes_on_the_results": {"notes": ["The remaining notes are on the crystal's structure and ground state.", "The magnetic order is undecided, since most of the net moment is that of Fe spins, alone or in chains or layers, on which the other spins' couplings largely cancel, and no order was obtained that differs only in that these alternate.", "A non-collinear magnetic order, of which none was calculated, is likely to be lower."]}, "run_times": {"this_property": ["HSE06 single point (23 atoms, 9 k-points, spin-polarised): 26 s on 16 vCPUs (AMD EPYC).", "HSE06 DFPT permittivity and Born charges with their ground state (23 atoms, 9 k-points, spin-polarised): 7.3 min on 16 vCPUs (AMD EPYC).", "Together these used 2.1 vCPU-hours."]}}